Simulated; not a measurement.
{"formula": "NiIn2SnO6", "space_group": "R3", "property": "lattice thermal conductivity", "of": {"temperature_K": 600}, "method": {"name": "the phonons' Boltzmann equation with three-phonon, four-phonon and isotope scattering but none by spins, and wave-like tunnelling between branches, on forces from r²SCAN+U", "program": "The DFT code, phono3py 4.13 and FourPhonon 1.3, with our own scripts for the force constants", "known_error": "In our test of r²SCAN near 300 K on 44 crystals that are bonded in three dimensions, it lay typically 13% above single crystals' measured values and 50% above polycrystals', and one in ten was off by a factor of 2. None of those was a metal or a magnet, or held hydrogen."}, "notes": ["The crystal is taken as perfectly ordered, and any mixing of its elements on one kind of site, as in a solid solution, would usually lower the conductivity, and greatly if their masses differ widely.", "The conductivity is a mean over directions, for the perfect lattice as it is at 0 K, whether or not that survives to this temperature.", "The force constants were fitted to the forces in 70 randomly displaced supercells, with Born charges found by perturbation theory with PBEsol+U, on the crystal as relaxed in that, with a U of 6.2 eV on Ni.", "The forces are those of the antiferromagnetic state that was calculated, at 0 K. Heat that the spins carry is left out, and so is their scattering of phonons. That scattering would lower the lattice's part, above all where the spins are disordered. In our test at 300 K, MnF₂, MnO and MnTe, and NiO and Fe₂O₃ with a U, came out at 0.7 to 1.4 times their measured conductivities, but Cr₂O₃ at 3.4 times.", "The strongest bonds set the cubic forces' share, which says little of a loosely held atom.", "The carriers' medians are weighted by the heat that each mode carries, and that of the free path needn't be the product of the other two. These medians follow whichever modes still carry the heat, so more scattering can raise them.", "Branches are counted from the lowest at each wavevector.", "The phonons' mesh has 1,089 wavevectors, and a listed mode's share of the heat is that of all its equivalent wavevectors together. The modes nearest Γ also stand for the longer waves that the mesh misses, so their shares, and those of the lowest frequencies, depend on the mesh.", "Tunnelling between branches is in the conductivity, and is left out of the shares of the heat and of the medians.", "An element's sites are numbered in the order in which the structure lists them.", "The heat capacity and the diffusivity too are the vibrations' alone.", "Wavevectors q are in the reciprocal axes of the conventional cell.", "The values leave out spin–orbit coupling.", "The remaining notes are on the crystal's structure and ground state.", "In our tests on oxides of divalent Mn or Ni, the gap in r²SCAN with a U was mostly too narrow, by up to 1.8 eV.", "r²SCAN+U can choose the wrong magnetic order, or give one to a crystal that really has none."], "structure": {"cell": {"a": 5.378, "c": 14.243}, "sites": [["Ni", "3a", 0, 0, 0], ["In", "3a", 0, 0, 0.2129], ["In", "3a", 0, 0, 0.7122], ["Sn", "3a", 0, 0, 0.5009], ["O", "9b", 0.0183, 0.7137, 0.5996], ["O", "9b", 0.0218, 0.3111, 0.1007]], "relaxed_in": "r²SCAN+U (U = 2.4 eV on Ni)", "starting_structure": "a calculated one from the Alexandria database"}, "values": {"conductivity_W_per_m_K": 5.2, "conductivity_by_axis_W_per_m_K": {"a": 5.2, "b": 5.2, "c": 5.1}, "isotopically_pure_conductivity_W_per_m_K": 5.2, "conductivity_in_100_nm_grains_W_per_m_K": 3.5, "conductivity_by_axis_within_one_100_nm_grain_W_per_m_K": {"a": 3.6, "b": 3.6, "c": 3.3}, "frequency_below_which_heat_is_carried_in_100_nm_grains_cm-1": {"50%": 78, "90%": 201}, "percent_of_heat_by_the_lowest_three_branches_in_100_nm_grains": 77, "lattice_thermal_diffusivity_mm2_per_s": 1.6, "isochoric_heat_capacity_MJ_per_m3_K": 3.26, "heat_carriers": {"median_free_path_nm": 39, "median_speed_km_per_s": 3.1, "median_lifetime_ps": 10, "percent_of_heat_capacity_that_carries_half_the_heat": 0.48}, "frequency_below_which_heat_is_carried_cm-1": {"50%": 61, "90%": 172}, "percent_of_heat_by_frequency_cm-1": {"0 to 25": 8, "25 to 50": 32, "50 to 75": 23, "75 to 100": 18, "100 to 125": 4, "125 to 150": 3, "150 to 175": 2, "175 to 200": 3, "200 to 225": 2, "over 225": 4}, "percent_of_heat_by_branch": {"1": 21, "2": 34, "3": 31, "4": 1, "5": 2, "6": 2, "7 to 30": 10}, "modes_that_carry_the_most_heat": [{"branch": 3, "at": "q = (1/11, 0, 0)", "equivalent_wavevectors": 6, "frequency_cm-1": 43, "speed_km_per_s": 6.4, "lifetime_ps": 33, "percent_of_heat": 8.8}, {"branch": 2, "at": "q = (1/11, 0, 0)", "equivalent_wavevectors": 6, "frequency_cm-1": 21, "speed_km_per_s": 3.3, "lifetime_ps": 68, "percent_of_heat": 4.8}, {"branch": 3, "at": "q = (0, 0, 1/3)", "equivalent_wavevectors": 2, "frequency_cm-1": 45, "speed_km_per_s": 5.5, "lifetime_ps": 50, "percent_of_heat": 4.7}, {"branch": 2, "at": "q = (1/11, 0, 1/3)", "equivalent_wavevectors": 6, "frequency_cm-1": 33, "speed_km_per_s": 3.2, "lifetime_ps": 53, "percent_of_heat": 3.5}, {"branch": 1, "at": "q = (0, 1/11, 1/3)", "equivalent_wavevectors": 6, "frequency_cm-1": 32, "speed_km_per_s": 3.1, "lifetime_ps": 46, "percent_of_heat": 3.0}, {"branch": 3, "at": "q = (1/11, 0, 1/3)", "equivalent_wavevectors": 6, "frequency_cm-1": 61, "speed_km_per_s": 5.8, "lifetime_ps": 11, "percent_of_heat": 2.6}, {"branch": 3, "at": "q = (1/11, 1/11, 0)", "equivalent_wavevectors": 6, "frequency_cm-1": 73, "speed_km_per_s": 6.2, "lifetime_ps": 11, "percent_of_heat": 2.3}, {"branch": 1, "at": "q = (1/11, 0, 0)", "equivalent_wavevectors": 6, "frequency_cm-1": 21, "speed_km_per_s": 3.2, "lifetime_ps": 34, "percent_of_heat": 2.2}], "heat_capacity_weighted_anharmonic_linewidth_percent_of_frequency": 3.7, "cubic_forces_at_classical_thermal_displacements_percent_of_harmonic": 21, "four_phonon_percent_of_heat_carrying_phonons_scattering": 8, "tunnelling_percent_of_conductivity": 9}, "ground_state": {"method": "r²SCAN+U", "program": "dft", "energy_above_hull_meV_per_atom": 39, "magnetic_order": "antiferromagnetic"}, "notes_on_the_results": {"notes": ["The conductivity would be 8% higher without four-phonon scattering, and unchanged in the relaxation-time approximation.", "Our own correction for the longest sound waves, which phono3py's mesh samples poorly, gives 14% of the conductivity.", "The grains' walls are taken to scatter every phonon. The conductivity in grains includes 0.46 W/(m K) of tunnelling, which was calculated again with the walls' scattering added to the modes' widths. The values by axis within one grain include tunnelling.", "Tunnelling isn't calculated again for the mean values without four-phonon scattering and with one isotope of each element, but is held at 0.46 W/(m K).", "By the fitted force constants, the lowest optical mode at Γ is 134 cm⁻¹, moving the atoms mostly along c, with 70% of its kinetic energy on In (53% on In1 and 17% on In2) and 21% on Sn; and the lowest mode of the waves that double the cell, at q = (1/2, 0, 1/2), is 93 cm⁻¹, with 51% of its kinetic energy on In (36% on In2 and 15% on In1), 37% on Sn and 12% on O. A mode can be low because its atoms are heavy, so these shares needn't show which atom is held most loosely.", "A separate calculation of its harmonic spectrum, by frozen waves, found no imaginary mode at its own wavevectors."]}, "run_times": {"this_property": ["Drawing of randomly displaced supercells: 2 s on 4 vCPUs (AMD EPYC).", "r²SCAN+U single point, 74 runs (spin-polarised): from 20 s (60 atoms, 2×2×2 k-mesh) to 1.7 min (100 atoms, 18 k-points) on 16 vCPUs (AMD EPYC), summing to 54 min.", "PBEsol+U single point (20 atoms, 49 k-points, spin-polarised): 14 s on 4 vCPUs (AMD EPYC).", "PBEsol+U single point (20 atoms, 196 k-points, spin-polarised): 17 s on 16 vCPUs (AMD EPYC).", "PBEsol+U relaxation (20 atoms, 49 k-points, spin-polarised, 5 steps): 13 s on 16 vCPUs (AMD EPYC).", "PBEsol+U single point with band energies, 3 runs (20 atoms, 196 k-points, spin-polarised): from 17 s (bands at 17 k-points) to 21 s (bands at 46 k-points) on 16 vCPUs (AMD EPYC), summing to 55 s.", "PBEsol+U DFPT permittivity and Born charges with their ground state (20 atoms, 108 k-points, further k-points of its own for the field's response, spin-polarised): 59 s on 16 vCPUs (AMD EPYC).", "phono3py and FourPhonon, phonon Boltzmann transport with three-phonon scattering and randomly sampled four-phonon processes, after a fit of force constants to given forces (10 atoms, 1,089 three-phonon q-points): 6.4 min on 16 vCPUs (AMD EPYC).", "Together these used 17 vCPU-hours."]}}